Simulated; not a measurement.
{"material": "La on ZnO(10-10)", "family": "contacts to zinc oxide and gallium oxide", "design": {"semiconductor": "ZnO", "face": "(10-10)", "contact": "La"}, "name": "La on ZnO(10-10)", "semiconductor": "ZnO", "semiconductor_face": "(10-10)", "contact": "La", "contact_structure": "fcc", "contact_space_group": "Fm-3m", "spin": "none, so any magnetic order is left out", "terminating_element": null, "segregated_element": null, "method": "Periodic cells of alternating semiconductor and contact, each with two interfaces and its own orientation of the contact, which takes the strain. The learned potential PET-MAD chose each cell's endings and arrangement. Our DFT code then relaxed all but the semiconductor's middle in r²SCAN (PAW, 480 eV). A barrier joins r²SCAN's Fermi level to the bulk's HSE06 band edges through the electrostatic potential in that middle, with spin–orbit coupling in the valence edge. It and the interface energy are means of the cell's two interfaces. The interface energy is against the bulk semiconductor and the strained contact, whose strain energy is the learned potential's, at the chemical potentials given, which are in the middle of any range that is left free, and against the pure element for any added atoms. That with no reservoir has each cell at the potentials that favour it least, of those that the two crystals allow. A relaxation has settled once its forces are under 0.12 eV/Å and the next step promises under 0.03 eV, or once they are under 0.35 eV/Å and two steps have gained under 0.03 eV.", "check_against_measurements": {"summary": "This method failed its comparison with measurements on such contacts. Against published electron barriers of 28 contacts on ZnO and β-Ga₂O₃, it was 0.57 eV off (root mean square), and 0.28 eV too low on average. The difference between two contacts was 0.75 eV off, which is worse than the 0.25 eV of predicting none, as it makes barriers vary with the metal far more than measured ones do. Compounds and interface energies are unchecked. That comparison came before the search was made to favour stoichiometric faces, and a rerun of most of its cases was still worse than predicting none. The calculated gaps of ZnO and β-Ga₂O₃ are only 2.50 and 4.19 eV, against a measured 3.35 (as quoted in Allen's thesis, University of Canterbury, 2008) and 4.88 (as quoted by Mock et al., Physical Review B 96, 245205, 2017), so hole barriers are probably too low. So these values are this method's, and aren't known to be a real contact's.", "properties": {}}, "notes": ["every interface is clean and at 0 K; the search lets the outer 3 to 4 Å of each crystal mix, which for a reactive metal can take up most or all of the contact, as that may be only 11 Å thick", "the search is short and can miss the lowest arrangement, and the barriers have no image lowering or band bending", "the k-mesh is shifted to leave out the zone's centre, so states at a band's very edge aren't sampled; a negative barrier means that the Fermi level lies in the band, and its size is rough", "VASP supplied the band edges' small steps from the k-mesh to the true extrema, and the spin–orbit shift", "in choosing the cells, any more or less O than a stoichiometric face has was priced at whichever end of the semiconductor's range of chemical potentials favours it least"], "caution": "Some of these results are doubtful; see the notes after them.", "electron_barrier_eV": -0.12, "hole_barrier_eV": 2.62, "hse06_band_gap_eV": 2.5, "interface_energy_J_per_m2": -8.58, "interface_energy_with_no_reservoir_J_per_m2": -6.26, "values_are": "means over the cells", "cells_without_a_result": 0, "barrier_standard_error_eV": 0.27, "barrier_standard_error_is": "from the 0.27 eV by which such a contact's cells usually scatter", "chemical_potentials_against_the_elements_eV": {"Zn": -1.64, "O": -1.64, "La": 0.0}, "cells": [{"contact_face": "(111)", "contact_strains_percent": [0.1, -6.8], "area_angstrom2": 33.8, "formula": "La15O35Zn29", "electron_barrier_eV": -0.12, "hole_barrier_eV": 2.62, "interface_energy_J_per_m2": -8.58, "rough_electron_barriers_at_the_semiconductors_upper_and_lower_faces_from_the_field_in_its_middle_eV": [-0.28, 0.04], "k_mesh": [6, 6, 1], "largest_force_eV_per_angstrom": 0.114, "relaxation_settled": true, "thickest_mixed_layer_angstrom": 4.2, "contact_atoms": 15, "contact_atoms_over_3.6_angstrom_from_the_semiconductors": 3, "structure_from_the_learned_potential": {"lattice_angstrom": [[3.239, 5.226, 0.0], [-3.239, 5.226, 0.0], [-6.002, -3.617, 36.821]], "species": ["O", "O", "O", "La", "La", "O", "O", "Zn", "La", "Zn", "Zn", "Zn", "O", "O", "Zn", "O", "O", "Zn", "Zn", "Zn", "O", "Zn", "O", "Zn", "O", "Zn", "O", "Zn", "O", "Zn", "O", "Zn", "O", "Zn", "O", "Zn", "O", "Zn", "O", "Zn", "O", "Zn", "O", "Zn", "O", "Zn", "O", "Zn", "O", "Zn", "O", "Zn", "O", "Zn", "O", "Zn", "O", "Zn", "O", "Zn", "Zn", "La", "O", "O", "O", "La", "La", "O", "O", "O", "La", "La", "La", "La", "La", "La", "La", "La", "La"], "cartesian_positions_angstrom": [[-0.601, 2.954, -13.986], [-1.276, 6.083, -14.018], [1.846, 5.224, -13.918], [-0.026, 4.627, -12.23], [0.083, 1.22, -12.146], [1.647, 2.94, -11.982], [-2.345, 4.256, -11.943], [1.291, 5.851, -9.716], [-0.163, 8.495, -9.985], [-1.453, 5.804, -9.413], [-0.208, 2.58, -9.242], [0.074, 5.205, -7.482], [-0.032, 8.534, -7.578], [-0.009, 3.221, -7.397], [-3.271, 5.338, -7.552], [1.63, 5.887, -6.49], [-1.593, 5.847, -6.561], [1.539, 7.875, -6.542], [-1.579, 7.834, -6.54], [1.622, 5.218, -4.631], [1.624, 3.24, -4.686], [-1.62, 5.233, -4.659], [-1.628, 3.256, -4.68], [0.0, 2.62, -3.74], [0.0, 0.64, -3.74], [0.0, 7.846, -3.74], [0.0, 5.866, -3.74], [0.0, 0.008, -1.87], [0.0, 8.479, -1.87], [0.0, 5.233, -1.87], [0.0, 3.253, -1.87], [1.619, 2.62, -0.935], [-1.619, 5.866, -0.935], [-1.619, 2.62, -0.935], [1.619, 5.866, -0.935], [-1.619, 5.233, 0.935], [-1.619, 3.253, 0.935], [1.619, 5.233, 0.935], [1.619, 3.253, 0.935], [0.0, 7.846, 1.87], [0.0, 5.866, 1.87], [0.0, 2.62, 1.87], [0.0, 0.64, 1.87], [0.0, 5.233, 3.74], [0.0, 3.253, 3.74], [0.0, 0.008, 3.74], [0.0, 8.479, 3.74], [-1.62, 2.618, 4.635], [1.621, 5.86, 4.714], [1.621, 2.596, 4.597], [-1.625, 5.844, 4.738], [-1.633, 5.252, 6.603], [-1.608, 3.25, 6.504], [1.61, 5.233, 6.562], [1.636, 3.243, 6.455], [0.081, 2.638, 7.447], [0.036, 5.908, 7.628], [-0.044, 7.895, 7.471], [-0.079, 0.638, 7.724], [-0.358, 4.409, 9.062], [0.299, 9.591, 9.184], [1.678, 6.804, 9.878], [2.82, 5.16, 11.133], [0.078, 6.765, 11.61], [-0.598, 2.784, 11.727], [1.728, 3.233, 11.922], [-1.445, 4.978, 12.005], [0.452, 8.883, 13.74], [0.518, 4.659, 13.738], [-2.096, 6.739, 13.753], [-1.484, 1.589, 13.545], [-1.419, 5.016, 15.4], [1.76, 3.378, 15.365], [-2.961, 2.161, 17.972], [-0.102, 0.904, 17.911], [0.355, 4.447, 18.963], [-2.832, -0.552, 23.055], [-2.79, 2.886, 21.214], [-2.813, 6.403, 21.17]]}, "structure_relaxed_in_r2scan": {"lattice_angstrom": [[3.239, 5.226, 0.0], [-3.239, 5.226, 0.0], [-5.977, -4.074, 37.355]], "species": ["O", "O", "O", "La", "La", "O", "O", "Zn", "La", "Zn", "Zn", "Zn", "O", "O", "Zn", "O", "O", "Zn", "Zn", "Zn", "O", "Zn", "O", "Zn", "O", "Zn", "O", "Zn", "O", "Zn", "O", "Zn", "O", "Zn", "O", "Zn", "O", "Zn", "O", "Zn", "O", "Zn", "O", "Zn", "O", "Zn", "O", "Zn", "O", "Zn", "O", "Zn", "O", "Zn", "O", "Zn", "O", "Zn", "O", "Zn", "Zn", "La", "O", "O", "O", "La", "La", "O", "O", "O", "La", "La", "La", "La", "La", "La", "La", "La", "La"], "cartesian_positions_angstrom": [[-0.594, 2.884, -14.048], [-1.24, 5.99, -14.13], [1.864, 5.139, -14.011], [0.022, 4.518, -12.392], [0.144, 1.143, -12.275], [1.713, 2.856, -12.071], [-2.304, 4.211, -11.979], [1.22, 5.823, -9.77], [-0.136, 8.496, -10.053], [-1.455, 5.825, -9.35], [-0.241, 2.438, -9.241], [0.113, 5.259, -7.495], [-0.038, 8.557, -7.584], [-0.005, 3.247, -7.448], [-3.284, 5.325, -7.528], [1.649, 5.913, -6.455], [-1.591, 5.859, -6.562], [1.55, 7.9, -6.565], [-1.59, 7.85, -6.561], [1.622, 5.217, -4.634], [1.623, 3.238, -4.685], [-1.62, 5.241, -4.679], [-1.628, 3.265, -4.68], [0.0, 2.62, -3.74], [0.0, 0.64, -3.74], [0.0, 7.846, -3.74], [0.0, 5.866, -3.74], [0.0, 0.008, -1.87], [0.0, 8.479, -1.87], [0.0, 5.233, -1.87], [0.0, 3.253, -1.87], [1.619, 2.62, -0.935], [-1.619, 5.866, -0.935], [-1.619, 2.62, -0.935], [1.619, 5.866, -0.935], [-1.619, 5.233, 0.935], [-1.619, 3.253, 0.935], [1.619, 5.233, 0.935], [1.619, 3.253, 0.935], [0.0, 7.846, 1.87], [0.0, 5.866, 1.87], [0.0, 2.62, 1.87], [0.0, 0.64, 1.87], [0.0, 5.233, 3.74], [0.0, 3.253, 3.74], [0.0, 0.008, 3.74], [0.0, 8.479, 3.74], [-1.617, 2.598, 4.635], [1.622, 5.841, 4.703], [1.616, 2.625, 4.659], [-1.615, 5.869, 4.708], [-1.581, 5.277, 6.591], [-1.643, 3.284, 6.446], [1.638, 5.237, 6.592], [1.585, 3.249, 6.522], [-0.033, 2.684, 7.551], [0.067, 5.928, 7.604], [-0.027, 7.881, 7.419], [-0.01, 0.657, 7.616], [-0.239, 4.486, 9.208], [0.463, 9.74, 9.08], [1.618, 6.844, 10.115], [2.573, 5.389, 11.931], [-0.022, 6.936, 11.864], [-0.653, 2.955, 11.929], [1.631, 3.368, 11.7], [-1.534, 5.102, 12.315], [0.598, 8.952, 14.277], [0.3, 4.786, 14.126], [-2.137, 6.77, 14.136], [-1.491, 1.624, 13.705], [-1.47, 5.081, 15.84], [1.748, 3.422, 15.305], [-3.445, 2.616, 18.783], [-0.791, 0.915, 18.213], [0.125, 4.174, 19.248], [-2.715, -1.111, 23.497], [-2.599, 2.408, 21.606], [-2.578, 5.913, 21.535]]}}], "notes_on_the_results": {"notes": ["in cell 1 one or more of the contact's atoms have at least four O neighbours, as in their oxide, which the mixed layer's thickness can miss; the barrier is that of this reacted interface", "in cell 1 the two interfaces together hold much more O than the semiconductor's formula gives, as the search could add and remove atoms; a real contact with less O to draw on could have another barrier", "at electron barriers under 0.37 eV the Fermi level is inside r²SCAN's own conduction band, whose electrons may hold the barrier up", "in its cell the two crystals have mixed, so the interface isn't abrupt: the barrier there is that of the mixed layer found, and not of the contact's own crystal and face, and the interface energy includes the heat of that reaction, as far as this thin cell and short search let it go", "the search could add or remove atoms at the chemical potentials given, as if from a reservoir, and the interface energy includes what that gained; had the two crystals been their only source, with pure elements left over, the same cells would give −6.26 J/m², or less if those elements reacted in turn", "in cell 1 the thin contact has sheared, changed its structure or lost its order, as most atoms in its middle have left its crystal's sites, and the interface energy includes what that gained"]}, "run_times": ["structure search with the learned potential PET-MAD, 2 runs (79 to 161 atoms): 444 to 956 s each on 16 vCPUs (AMD EPYC).", "r²SCAN relaxation in our DFT code (79 atoms): 179 s on 16 vCPUs (AMD EPYC).", "r²SCAN single point in our DFT code (79 atoms): 457 s on 16 vCPUs (Intel Xeon)."]}